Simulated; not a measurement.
{"formula": "HgCdSe2", "space_group": "R3m", "property": "relaxed structure and formation energy", "method": {"name": "r²SCAN+rVV10", "program": "dft", "known_error": "On compounds with a large volume per atom in our tests, it missed measured formation enthalpies by 0.06 eV per atom and volumes by 1.7% on average. Its competing phases and elements may have used any of our builds. Put on one zero, their energies agreed within 0.13 meV per atom in nine of ten, but about one magnetic run in fifty ended in another state."}, "notes": ["A learned potential took the relaxation's first steps, and DFT finished it. No distortion of lower symmetry was looked for, except any that an order of spins or orbitals brings, so the crystal may be unstable against one.", "The values with spin–orbit coupling rest on a further run, with no atom moved. All the others leave it out.", "The hull is built from a list of measured and predicted phases of these elements, in the same method. Most of those were relaxed by a learned potential and then loosely by DFT, which in a few left the potential's cell as it was.", "A label such as Se1 counts that element's sites, in the structure's order.", "The formation energy is relative to solid Hg, hcp Cd and trigonal Se.", "The relaxed crystal is itself among the listed phases, one from the Materials Project."], "caution": "Some of these results are doubtful; see the notes after them.", "values": {"formation_energy_eV_per_atom": -0.474, "energy_above_hull_meV_per_atom": 16, "cohesive_energy_eV_per_atom": 2.34, "band_gap_eV": 0.0, "states_at_fermi_level_per_eV_per_atom": 0.002, "unenhanced_sommerfeld_coefficient_mJ_per_K2_per_mol_of_atoms": 0.004, "density_g_per_cm3": 6.81, "volume_Å3_per_atom": 28.69, "magnetic_order": "none", "formation_energy_with_spin_orbit_eV_per_atom": -0.48, "band_gap_with_spin_orbit_eV": 0.0, "states_at_fermi_level_with_spin_orbit_per_eV_per_atom": 0.0, "dimensions_of_bonding": 3, "is_polar": true, "nearest_neighbours_Å": {"Cd–Se": 2.64, "Hg–Se": 2.66}, "neighbours": {"Hg": "4 Se at 2.66 Å [HgSe₄ tetrahedron]", "Cd": "4 Se (3 at 2.64 and 1 at 2.65 Å) [CdSe₄ tetrahedron]", "Se1": "3 Cd at 2.64 Å and 1 Hg at 2.66 Å", "Se2": "1 Cd at 2.65 Å and 3 Hg at 2.66 Å"}, "lowest_mixture_of_other_formulas": [{"formula": "CdSe", "space_group": "P6_3mc", "share_of_atoms": 0.5, "formation_energy_eV_per_atom": -0.726, "structure_is_from": "the Materials Project"}, {"formula": "HgSe", "space_group": "P3_221", "share_of_atoms": 0.5, "formation_energy_eV_per_atom": -0.254, "structure_is_from": "the Materials Project"}], "energy_above_that_mixture_meV_per_atom": 16}, "structure": {"cell": {"a": 4.334, "c": 21.164}, "sites": [["Hg", "3a", 0, 0, 0], ["Cd", "3a", 0, 0, 0.4992], ["Se", "3a", 0, 0, 0.1258], ["Se", "3a", 0, 0, 0.6243]], "relaxed_in": "r²SCAN+rVV10", "before_relaxation": {"source": "a calculated one from the Alexandria database", "space_group": "R3m", "cell": {"a": 4.408, "c": 21.553}, "sites": [["Hg", "3a", 0, 0, 0], ["Cd", "3a", 0, 0, 0.4992], ["Se", "3a", 0, 0, 0.1257], ["Se", "3a", 0, 0, 0.6241]]}}, "notes_on_the_results": {"notes": ["The states at the Fermi level are averaged over about 0.1 eV. The mesh of k-points doesn't resolve so few, so they and the Sommerfeld coefficient are only rough.", "Through its 4 Se, Hg shares corners with 6 Hg (Hg–Se–Hg 109°) and 6 Cd. Through its 4 Se, Cd shares corners with 6 Hg and 6 Cd (Cd–Se–Cd 110°).", "The HgSe in the mixture lies 24 meV per atom below its usual form, which is in space group F-43m (COD 9000047).", "Another structure of this formula, one from the Materials Project in space group P-4m2, lies 1 meV per atom above the crystal, which counts as a tie, and has nearly the same volume.", "No lower state came from starting with parallel spins.", "Any gap is under 0.05 eV, as the valence and conduction bands touch or nearly do.", "With spin–orbit coupling any gap is at most 0.01 eV.", "Its bands, in r²SCAN+rVV10, touch or overlap only slightly, and that functional can close a real gap."]}, "run_times": {"relaxation_and_ground_state": ["The learned potential PET-MAD, first guess at the structure, which DFT may not use (4 atoms): 16 s on 4 vCPUs (AMD EPYC).", "r²SCAN+rVV10 single point, 4 runs (4 atoms): from 4 s (256 k-points, light settings) to 12 s (256 k-points, spin-polarised, light settings) on 4 vCPUs (AMD EPYC), summing to 33 s.", "r²SCAN+rVV10 relaxation (4 atoms, 392 k-points, 5 steps): 14 s on 4 vCPUs (AMD EPYC).", "r²SCAN+rVV10 relaxation (4 atoms, 2,048 k-points, 3 steps): 15 s on 16 vCPUs (AMD EPYC).", "r²SCAN+rVV10 single point with band energies, 2 runs (4 atoms, 500 k-points): 8 s (bands at 3 k-points) and 17 s (bands at 213 k-points) on 4 vCPUs (AMD EPYC).", "r²SCAN+rVV10 single point with band energies (4 atoms, 500 k-points, bands at 663 k-points): 11 s on 16 vCPUs (AMD EPYC).", "r²SCAN+rVV10 single point with density of states (4 atoms, 1,323 k-points): 30 s on 4 vCPUs (AMD EPYC).", "r²SCAN+rVV10+SOC single point with density of states (4 atoms, 1,323 k-points): 43 s on 16 vCPUs (AMD EPYC).", "r²SCAN+rVV10+SOC single point with band energies (4 atoms, 1,323 k-points, bands at 7 k-points): 15 s on 16 vCPUs (AMD EPYC).", "Together these used 30 vCPU-minutes."]}}